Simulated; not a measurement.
{"material": "amorphous SiO₂/largely crystalline HfO₂ with an oxide layer of 75% Dy and 25% Sm", "family": "dipole layers between amorphous silica and largely crystalline hafnia", "design": {"dopant": "Dy", "codopant": "Sm", "share": 25}, "added_cations_1e14_per_cm2": {"Dy": 5.44, "Sm": 1.81}, "method": "Learned potentials made this structure. NEP89 quenched the two films, and PET-MAD relaxed them, and then, with every mass set to 25 u, melted the middle of the stack at 5000 K, held it at 3200 K for 4.5 ps, cooled it to 1400 K in 9 ps and then to 100 K, and relaxed it. r²SCAN in our DFT code at 500 eV (PAW, Γ point, dipole correction) then relaxed it for up to 12 steps, towards 0.12 eV/Å. Atoms tagged 0 stayed where the potentials put them, and those tagged 2 moved as one body. The undoped stacks' and crystalline oxides' values were calculated beforehand in our DFT code, with the same PAW files. A threshold shift is the vacuum step of a blank, which is the same stack with a layer of HfO₂, less this stack's. The learned potential is poor for open 4f shells, so it melted Y in place of Dy, and only the DFT relaxation tells the two apart. There Dy is trivalent, with its 4f electrons held in the core, so their levels are left out of the gap. The learned potential is poor for open 4f shells, so it melted Y in place of Sm, and only the DFT relaxation tells the two apart. There Sm is trivalent, with its 4f electrons held in the core, so their levels are left out of the gap.", "check_against_measurements": "This method missed its check: for six elements, differences between mean shifts were 0.32 V off, where 0.25 was allowed and predicting no change gives 0.44. That supports a large change's direction, and not its size. The other quantities are unchecked. Measured with Dy alone, in other stacks: about −0.25 V from a 1 nm cap, of which an unknown share reached the interface (Van Elshocht et al., Journal of Vacuum Science and Technology B 27, 209, 2009). No measured shift was compared for Sm.", "limits": "There is no silicon channel, gate metal or fixed charge, and the layer was put at the interface by hand. The potentials have no explicit long-range electrostatics. PET-MAD's energies favour large dipoles more than r²SCAN's do, so it probably exaggerates differences between layers. The slab's free faces can set its gap. The melt's height is fixed by an assumed volume for each oxide, which the added thickness mostly repeats.", "note": "This is one small glass. Its step scatters from glass to glass by 0.6 to 1.2 V, depending on the layer, so only the mean of many is a prediction. A state's shares are as our DFT code divides it among the atoms, and another division would give other shares.", "caution": "Some of these results are doubtful; see the notes after them.", "zero_of_the_shifts": "The blank only adds HfO₂ to HfO₂, which should shift nothing, yet its vacuum step lies 0.26 ± 0.05 V from that of the stack with no layer, for an unknown cause. So the zero of these shifts is unsure by about that much, and those from the blank were mostly more negative than the measured ones.", "threshold_shift_of_all_cells_V": {"mean": -0.396, "standard_error": 0.062, "cells": 128, "mean_from_the_stack_with_no_layer": -0.131}, "r2SCAN": {"vacuum_step_hafnia_less_silica_eV": -1.413, "slab_gap_eV": 3.397, "highest_filled_state_shares": {"Si": 0.01, "O": 0.93, "Hf": 0.03, "Dy": 0.04, "Sm": 0.0}, "lowest_empty_state_shares": {"Si": 0.0, "O": 0.43, "Hf": 0.57, "Dy": 0.0, "Sm": 0.0}, "threshold_shift_V": -0.192, "largest_force_left_eV_per_angstrom": 0.062, "dopants": {"Dy": {"effective_coordination_number": 5.16, "oxygen_bond_angstrom": 2.242, "share_of_its_oxygens_on_Si": 0.32, "share_of_its_oxygens_on_Hf": 0.64}, "Sm": {"effective_coordination_number": 5.85, "oxygen_bond_angstrom": 2.292, "share_of_its_oxygens_on_Si": 0.23, "share_of_its_oxygens_on_Hf": 0.77}}, "Si_O_Si_bridges": 44, "oxygens_on_one_Si": 8, "O_O_bonds": 0}, "structure_from_the_learned_potentials": {"cell_angstrom": [10.5, 10.5, 29.0], "elements": "Si Si O O Si O O Si O Si Si Si O O O O Si Si O O O O Si O O O O O Si O Si O O O O O Si O Si O Si O O O O O O O O O Si O Si Si Si Si O Si O O O O O Si Si O O O O O O Si O Hf O Hf O O O O O O O O O Hf O Hf Hf O O O O O O Hf Hf O Hf Hf O O O O O O Hf Hf O Hf Hf Hf O O Hf O Hf O O Hf O Hf O O Hf Hf O Hf O O O O O O Hf O O O O Hf O Hf O O O O O Dy Dy O Dy Dy O O O Dy O O Sm O Sm O O Dy", "tags": "01100001000110100010110101011010010101101011100000010111000111101101010122212111112121121221121211112112222111212221222222221211222111221122111111111111111111111111", "positions_angstrom": [[4.136, 7.156, 6.387], [7.573, 10.131, 12.659], [6.585, 0.904, 12.194], [8.192, 3.64, 8.706], [0.783, 10.255, 6.039], [3.46, 0.611, 9.071], [5.888, 6.121, 8.606], [4.182, 6.479, 11.738], [10.328, 5.417, 7.984], [1.398, 2.364, 6.533], [1.23, 7.497, 5.958], [6.769, 7.41, 13.04], [8.617, 9.531, 11.506], [1.045, 3.868, 6.109], [2.717, 2.844, 10.33], [9.166, 0.664, 8.904], [3.33, 0.616, 7.464], [4.938, 7.411, 9.003], [5.392, 6.528, 12.813], [4.761, 0.127, 6.925], [5.713, 3.239, 13.173], [9.256, 5.335, 13.676], [5.347, 4.935, 7.584], [3.32, 0.773, 11.757], [4.253, 4.158, 8.493], [4.794, 7.086, 16.373], [7.31, 9.97, 7.14], [1.332, 6.502, 9.955], [9.111, 7.973, 11.16], [4.71, 5.647, 6.268], [8.784, 3.6, 10.23], [0.608, 2.029, 7.914], [0.932, 1.259, 5.404], [1.141, 0.665, 10.148], [3.703, 7.352, 7.946], [3.965, 4.954, 11.148], [5.804, 9.42, 7.209], [5.288, 2.762, 10.603], [10.037, 4.551, 12.562], [8.168, 1.87, 6.759], [0.017, 1.45, 9.303], [9.794, 10.191, 6.636], [5.094, 3.909, 15.967], [6.353, 9.013, 12.854], [2.736, 7.046, 12.19], [0.265, 6.257, 5.515], [1.03, 7.616, 7.588], [5.348, 8.243, 6.14], [2.071, 10.156, 7.058], [5.714, 8.797, 8.712], [7.937, 3.423, 7.132], [10.09, 2.671, 10.217], [8.584, 0.428, 7.383], [2.688, 1.149, 10.374], [4.087, 3.72, 10.073], [1.276, 6.668, 11.585], [6.418, 3.913, 6.955], [10.377, 4.962, 6.422], [2.784, 7.264, 5.531], [4.588, 7.456, 10.535], [0.04, 7.676, 11.934], [9.35, 4.87, 11.057], [7.705, 3.02, 11.275], [0.256, 6.779, 8.753], [6.318, 2.492, 11.842], [7.845, 7.142, 11.806], [2.973, 2.084, 6.834], [9.504, 7.578, 9.569], [0.846, 8.879, 5.188], [1.05, 5.222, 12.293], [8.918, 4.305, 6.177], [5.973, 3.036, 14.838], [3.426, 0.198, 23.748], [10.046, 7.195, 22.284], [5.912, 1.946, 21.984], [8.318, 5.344, 19.646], [5.91, 5.445, 21.991], [4.626, 7.091, 20.109], [9.975, 8.627, 18.728], [7.152, 3.672, 19.871], [4.462, 5.354, 18.13], [2.112, 7.043, 16.141], [0.661, 8.944, 21.992], [7.095, 8.793, 17.755], [0.659, 5.446, 21.997], [0.716, 7.18, 17.709], [9.665, 0.218, 20.122], [2.133, 1.946, 23.376], [5.744, 7.148, 18.307], [8.675, 3.694, 23.753], [8.636, 1.951, 21.789], [8.249, 10.35, 14.098], [2.003, 7.153, 19.525], [3.388, 1.953, 21.792], [7.159, 0.231, 19.718], [10.046, 3.696, 22.281], [3.061, 8.958, 19.687], [4.494, 2.194, 18.083], [0.427, 3.718, 18.379], [8.3, 1.928, 19.688], [5.911, 8.945, 21.989], [2.699, 4.195, 14.914], [9.668, 3.664, 20.122], [3.387, 8.944, 21.795], [3.424, 3.695, 23.751], [8.633, 5.445, 21.796], [2.132, 5.444, 23.381], [3.395, 5.484, 16.244], [3.594, 8.88, 14.348], [8.256, 9.064, 19.628], [2.132, 8.944, 23.379], [0.382, 0.091, 18.344], [8.675, 0.198, 23.743], [8.673, 7.196, 23.754], [7.381, 8.944, 23.377], [7.472, 7.197, 19.858], [10.049, 0.196, 22.276], [6.234, 3.694, 23.802], [3.384, 5.445, 21.794], [7.383, 1.946, 23.373], [3.423, 7.195, 23.749], [4.799, 0.196, 22.278], [6.236, 0.198, 23.802], [0.984, 3.694, 23.808], [3.09, 5.382, 19.688], [7.381, 5.444, 23.379], [9.665, 10.48, 16.65], [5.781, 3.706, 18.356], [0.986, 0.197, 23.802], [0.983, 7.198, 23.812], [6.233, 7.196, 23.805], [1.639, 1.961, 17.786], [1.817, 0.021, 19.828], [1.848, 3.822, 19.924], [4.795, 3.695, 22.277], [8.635, 8.942, 21.794], [4.555, 3.807, 20.126], [1.963, 5.086, 17.714], [0.661, 1.947, 21.989], [4.796, 7.193, 22.278], [4.441, 0.107, 20.087], [3.419, 8.673, 16.238], [7.087, 5.446, 17.92], [10.047, 5.744, 18.743], [9.72, 7.211, 16.336], [9.742, 1.934, 18.303], [7.391, 7.247, 14.523], [5.576, 0.242, 18.093], [3.275, 2.126, 16.161], [0.013, 3.072, 12.995], [8.448, 8.875, 15.818], [4.33, 0.153, 13.608], [2.71, 1.495, 14.234], [7.511, 3.421, 15.128], [7.15, 2.114, 17.807], [8.835, 2.018, 16.222], [3.959, 0.081, 16.502], [5.557, 1.503, 15.069], [8.544, 5.43, 15.605], [1.777, 9.09, 17.659], [3.005, 1.924, 19.673], [9.848, 3.911, 16.625], [4.433, 8.754, 18.214], [2.146, 3.143, 13.045]]}, "structure_after_r2SCAN": {"cell_angstrom": [10.5, 10.5, 29.0], "elements": "Si Si O O Si O O Si O Si Si Si O O O O Si Si O O O O Si O O O O O Si O Si O O O O O Si O Si O Si O O O O O O O O O Si O Si Si Si Si O Si O O O O O Si Si O O O O O O Si O Hf O Hf O O O O O O O O O Hf O Hf Hf O O O O O O Hf Hf O Hf Hf O O O O O O Hf Hf O Hf Hf Hf O O Hf O Hf O O Hf O Hf O O Hf Hf O Hf O O O O O O Hf O O O O Hf O Hf O O O O O Dy Dy O Dy Dy O O O Dy O O Sm O Sm O O Dy", "tags": "01100001000110100010110101011010010101101011100000010111000111101101010122212111112121121221121211112112222111212221222222221211222111221122111111111111111111111111", "positions_angstrom": [[4.136, 7.156, 6.387], [7.504, 10.054, 12.622], [6.536, 0.788, 12.066], [8.192, 3.64, 8.706], [0.783, 10.255, 6.039], [3.46, 0.611, 9.071], [5.888, 6.121, 8.606], [4.133, 6.401, 11.68], [10.328, 5.417, 7.984], [1.398, 2.364, 6.533], [1.23, 7.497, 5.958], [6.717, 7.298, 12.924], [8.62, 9.439, 11.549], [1.045, 3.868, 6.109], [2.658, 2.838, 10.246], [9.166, 0.664, 8.904], [3.33, 0.616, 7.464], [4.938, 7.411, 9.003], [5.359, 6.41, 12.727], [4.761, 0.127, 6.925], [5.651, 3.168, 12.974], [9.202, 5.252, 13.58], [5.347, 4.935, 7.584], [3.244, 0.868, 11.74], [4.253, 4.158, 8.493], [4.758, 6.669, 16.085], [7.31, 9.97, 7.14], [1.309, 6.418, 9.938], [9.09, 7.889, 11.14], [4.71, 5.647, 6.268], [8.767, 3.551, 10.209], [0.608, 2.029, 7.914], [0.932, 1.259, 5.404], [1.121, 0.634, 10.132], [3.703, 7.352, 7.946], [3.993, 4.9, 11.066], [5.804, 9.42, 7.209], [5.246, 2.638, 10.456], [9.983, 4.424, 12.514], [8.168, 1.87, 6.759], [0.012, 1.445, 9.29], [9.794, 10.191, 6.636], [5.15, 3.703, 15.776], [6.305, 8.91, 12.788], [2.672, 6.883, 12.15], [0.265, 6.257, 5.515], [1.03, 7.616, 7.588], [5.348, 8.243, 6.14], [2.071, 10.156, 7.058], [5.714, 8.797, 8.712], [7.937, 3.423, 7.132], [10.111, 2.672, 10.199], [8.584, 0.428, 7.383], [2.651, 1.165, 10.318], [4.064, 3.668, 10.03], [1.219, 6.494, 11.568], [6.418, 3.913, 6.955], [10.377, 4.962, 6.422], [2.784, 7.264, 5.531], [4.524, 7.452, 10.524], [-0.013, 7.508, 11.931], [9.284, 4.823, 11.034], [7.68, 2.888, 11.182], [0.256, 6.779, 8.753], [6.271, 2.368, 11.695], [7.779, 7.063, 11.682], [2.973, 2.084, 6.834], [9.512, 7.58, 9.546], [0.846, 8.879, 5.188], [1.015, 5.021, 12.232], [8.918, 4.305, 6.177], [5.883, 2.806, 14.586], [3.364, -0.238, 23.452], [9.984, 6.76, 21.988], [5.85, 1.51, 21.688], [8.245, 4.916, 19.373], [5.847, 5.009, 21.695], [4.556, 6.697, 19.822], [9.909, 8.22, 18.419], [7.086, 3.24, 19.557], [4.385, 4.973, 17.871], [2.075, 6.619, 15.838], [0.598, 8.508, 21.696], [7.061, 8.393, 17.484], [0.596, 5.011, 21.701], [0.688, 6.769, 17.407], [9.599, -0.204, 19.828], [2.071, 1.511, 23.08], [5.675, 6.744, 18.036], [8.612, 3.259, 23.457], [8.573, 1.515, 21.492], [8.116, 10.312, 14.094], [1.928, 6.732, 19.251], [3.326, 1.517, 21.496], [7.103, -0.194, 19.424], [9.983, 3.26, 21.985], [3.019, 8.522, 19.39], [4.464, 1.771, 17.746], [0.338, 3.298, 18.072], [8.236, 1.5, 19.37], [5.848, 8.509, 21.693], [2.73, 3.7, 14.702], [9.588, 3.24, 19.817], [3.324, 8.508, 21.499], [3.362, 3.259, 23.454], [8.57, 5.009, 21.5], [2.07, 5.009, 23.085], [3.363, 5.076, 15.992], [3.553, 8.456, 14.046], [8.203, 8.642, 19.352], [2.069, 8.508, 23.083], [0.337, -0.321, 18.058], [8.612, -0.238, 23.447], [8.611, 6.76, 23.458], [7.318, 8.508, 23.081], [7.402, 6.777, 19.574], [9.986, -0.24, 21.98], [6.171, 3.258, 23.506], [3.321, 5.009, 21.498], [7.32, 1.511, 23.077], [3.361, 6.759, 23.453], [4.736, -0.24, 21.982], [6.173, -0.238, 23.506], [0.921, 3.258, 23.512], [3.004, 4.964, 19.409], [7.318, 5.008, 23.083], [9.782, 10.089, 16.315], [5.718, 3.295, 18.044], [0.923, -0.239, 23.506], [0.921, 6.762, 23.516], [6.17, 6.76, 23.509], [1.557, 1.532, 17.495], [1.751, -0.452, 19.551], [1.74, 3.441, 19.636], [4.733, 3.259, 21.981], [8.572, 8.506, 21.498], [4.488, 3.394, 19.818], [1.895, 4.67, 17.426], [0.598, 1.512, 21.693], [4.733, 6.758, 21.982], [4.404, -0.347, 19.78], [3.384, 8.245, 15.929], [7.004, 5.045, 17.662], [9.937, 5.316, 18.397], [9.712, 6.864, 16.078], [9.672, 1.503, 17.993], [7.333, 7.085, 14.388], [5.542, -0.178, 17.794], [3.16, 1.717, 15.903], [-0.162, 2.909, 12.941], [8.452, 8.54, 15.663], [4.147, -0.155, 13.486], [2.33, 0.988, 14.126], [7.459, 2.982, 14.844], [7.104, 1.678, 17.481], [8.827, 1.568, 15.834], [3.994, -0.344, 16.093], [5.241, 1.35, 14.737], [8.391, 5.07, 15.517], [1.753, 8.669, 17.364], [2.937, 1.503, 19.367], [9.824, 3.47, 16.308], [4.389, 8.349, 17.901], [1.964, 2.697, 12.925]]}, "notes_on_the_results": {"known_limit": "Where our DFT code holds a lanthanide's 4f shell in the core, it uses pslibrary's PAW files with an added f projector. That projector was set by agreement with VASP, so a repeat in VASP isn't wholly independent. "}, "run_times": ["melt and quench of 2 cells with the learned potential PET-MAD, 64 runs (164 atoms): 2,102 to 5,793 s each on 4 vCPUs (AMD EPYC, Intel Xeon).", "r²SCAN relaxation in our DFT code, 128 runs (164 atoms): 162 to 1,256 s each on 16 vCPUs (AMD EPYC, Intel Xeon).", "HSE06 single point in our DFT code, 4 runs (164 atoms): 432 to 1,277 s each on 16 vCPUs (AMD EPYC, Intel Xeon)."]}